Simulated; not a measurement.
{"formula": "Cs2SiBrCl5", "space_group": "I4mm", "property": "refractive index and optical absorption", "method": {"name": "r²SCAN+rVV10 by independent particles, moved to HSE06's gap, without excitons, local fields, phonons or spin–orbit coupling", "program": "dft", "known_error": "In our tests on 54 crystals with direct gaps over 1.2 eV, it missed the refractive index measured below the gap by 3% on average, while Abbe numbers were about a quarter too high, and absorption near the edge was often only half the measured."}, "notes": ["The onsets share the error of HSE06's gap. In our tests on 150 semiconductors to which it gave 1 to 4 eV, HSE06 missed the measured gap by 0.3 eV on average, and was up to about 1 eV too narrow in ionic ones.", "The remaining notes are on the crystal's structure and ground state.", "The gap of a halide in r²SCAN+rVV10 is typically 25 to 35% too narrow, by our tests."], "caution": "Some of these results are doubtful; see the notes after them.", "values": {"refractive_index_at_long_wavelengths": 1.75, "electronic_permittivity": 3.06, "refractive_index_at_589_nm": 1.77, "refractive_index_at_589_nm_by_polarisation": {"across c": 1.77, "along c": 1.79}, "birefringence_at_long_wavelengths": 0.018, "birefringence_at_589_nm": 0.021, "abbe_number": 43, "onset_of_direct_absorption_at_1_per_μm_eV": 4.57, "onset_above_band_gap_eV": 0.58, "onset_of_direct_absorption_at_10_per_μm_eV": 5.77, "direct_absorption_at_589_nm_per_μm": 0, "efficiency_of_an_ideal_solar_cell_0.5_μm_thick_by_direct_absorption_percent": 0.0}, "structure": {"cell": {"a": 7.257, "c": 10.016}, "sites": [["Cs", "4b", 0, 0.5, 0], ["Si", "2a", 0, 0, 0.2476], ["Br", "2a", 0, 0, 0.4914], ["Cl", "2a", 0, 0, 0.026], ["Cl", "8c", 0.2172, 0.2172, 0.2496]], "relaxed_in": "r²SCAN+rVV10", "starting_structure": "a calculated one from the Alexandria database"}, "ground_state": {"method": "r²SCAN+rVV10", "program": "dft", "energy_above_hull_meV_per_atom": 15, "magnetic_order": "none"}, "notes_on_the_results": {"notes": ["Every transition is moved up by 0.82 eV, which makes the least direct gap 3.99 eV, as in HSE06. That is also its band gap.", "The transition across r²SCAN+rVV10's least direct gap, at Γ, is weak: its Kane energy 2|p|²/m is 0.12 eV, as a mean over polarisations (0.19 across c and 0.00 along c). That is summed over the 2 transitions within about 0.03 eV of the lowest. No transition at that point up to 3.0 eV higher has a mean Kane energy of 1 eV.", "Direct absorption that is under 1 per μm, but can still matter in a thick piece, begins at the least direct gap of 3.99 eV.", "Some polarisation reaches 1 per μm at 4.53 eV, and at 4.75 eV all of them do, a spread of 0.22 eV. By axis, it is first reached at 4.75 eV across c and 4.53 eV along c.", "Up to 11 eV, the mean ε₂, smoothed by 0.1 eV, has peaks of 0.56 at 5.7 eV and 6.7 at 9.0 eV.", "Spin–orbit coupling, which is left out, narrows the least direct gap by 0.13 eV, and may move the onsets by as much."]}, "run_times": {"this_property": ["HSE06 single point with band energies (9 atoms, 3×3×3 k-mesh, bands at 5 k-points): 24 s on 16 vCPUs (Intel Xeon).", "r²SCAN+rVV10 single point with independent-particle optics (9 atoms, 75 k-points, 79 bands, k·p interpolation between the k-points): 55 s on 4 vCPUs (Intel Xeon).", "r²SCAN+rVV10 single point with independent-particle optics (9 atoms, 75 k-points, 1 k-point for the optics, 21 empty bands): 14 s on 4 vCPUs (Intel Xeon).", "Together these used 11 vCPU-minutes."]}}